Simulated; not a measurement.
{"material": "amorphous Hf₆₃Ti₂₇Ta₁₀ oxide", "nominal_atomic_percent": {"Hf": 20.66, "O": 67.21, "Ta": 3.28, "Ti": 8.85}, "how_its_cells_were_made": "The learned potential PET-MAD-S 1.6 cooled 6 melts of about 100 atoms (starting temperature 3900 to 4400 K) at 85 to 97 K/ps, with its pressure corrected to DFT's, to 45% of their starting temperature, and then to 300 K in a few ps. VASP, in r²SCAN+rVV10 without spin, then relaxed each glass's atoms and volume at 0 K. Springs kept the hot anions from pairing. So fast a quench leaves more disorder than a real glass has, and the composition may really crystallise or unmix.", "cell": "Number 5 of 6. One cell's values scatter about the glass's.", "atoms_in_the_cell": {"Hf": 21, "O": 67, "Ta": 2, "Ti": 10}, "structure": {"method": "A learned potential's quench, last relaxed in r²SCAN+rVV10 by our DFT code.", "cubic_cell_side_angstrom": 10.61, "positions_angstrom": {"Hf": [[3.72, 0.29, 4.75], [2.76, 4.81, 2.76], [10.19, 5.85, 3.34], [3.02, 1.59, 1.68], [7.83, 8.4, 7.95], [5.85, 10.25, 1.45], [6.74, 5.35, 5.25], [0.64, 1.94, 3.78], [4.28, 4.16, 10.49], [1.21, 9.31, 3.79], [0.67, 9.22, 0.12], [5.44, 2.88, 3.63], [1.19, 0.17, 7.1], [9.11, 10.17, 2.31], [10.27, 5.24, 0.02], [5.05, 2.68, 7.28], [0.77, 7.39, 8.45], [0.53, 4.95, 6.52], [3.74, 10.47, 9.41], [6.91, 9.0, 4.42], [6.73, 5.48, 8.69]], "O": [[1.39, 3.27, 7.07], [9.27, 4.0, 6.92], [6.96, 1.22, 0.66], [2.73, 2.93, 0.06], [4.34, 3.45, 1.89], [2.14, 1.22, 8.67], [6.16, 3.66, 9.91], [10.09, 1.23, 7.39], [8.22, 5.07, 3.78], [3.67, 3.63, 8.47], [8.5, 2.18, 9.83], [8.29, 5.02, 9.99], [6.32, 7.06, 4.19], [8.91, 8.37, 3.81], [0.34, 3.24, 10.02], [4.41, 0.74, 0.57], [3.31, 10.34, 7.06], [10.42, 0.09, 3.74], [3.59, 5.72, 0.97], [2.9, 8.85, 4.95], [2.51, 2.84, 3.4], [7.09, 1.82, 7.48], [9.9, 0.12, 0.41], [10.02, 7.43, 10.09], [0.26, 8.89, 2.01], [0.5, 5.36, 8.64], [7.14, 3.1, 4.89], [0.88, 9.43, 8.6], [5.09, 1.25, 8.69], [9.67, 7.66, 7.44], [7.24, 6.48, 6.98], [1.61, 6.72, 6.74], [9.33, 1.98, 4.88], [4.19, 7.0, 6.19], [4.53, 8.27, 0.88], [8.24, 10.19, 8.76], [1.9, 7.43, 10.25], [0.85, 7.36, 4.07], [6.1, 4.32, 7.07], [5.31, 9.82, 5.41], [9.3, 3.75, 1.21], [2.52, 0.04, 3.02], [10.39, 3.82, 3.77], [9.8, 6.13, 5.39], [5.91, 9.93, 9.99], [6.97, 3.21, 2.3], [5.33, 8.94, 2.98], [3.54, 6.65, 3.36], [9.28, 6.34, 1.6], [4.78, 1.02, 3.06], [2.25, 10.35, 0.22], [7.29, 10.53, 3.16], [1.75, 0.98, 5.29], [4.85, 5.92, 9.37], [6.45, 6.39, 1.48], [7.74, 8.92, 1.2], [0.41, 9.3, 5.83], [8.14, 9.07, 6.04], [9.17, 1.69, 2.33], [0.97, 1.82, 1.72], [1.01, 5.24, 1.85], [4.55, 2.06, 5.48], [5.06, 4.69, 4.31], [1.9, 5.16, 4.73], [3.71, 8.5, 8.78], [5.94, 8.85, 7.58], [7.22, 7.3, 9.54]], "Ta": [[8.78, 2.27, 6.64], [6.98, 0.8, 9.34]], "Ti": [[3.76, 7.25, 10.25], [2.71, 6.9, 5.13], [4.39, 8.73, 6.83], [8.5, 3.22, 3.5], [1.86, 2.98, 8.84], [9.72, 8.03, 5.53], [7.89, 7.19, 0.68], [7.61, 3.25, 0.46], [5.14, 7.19, 2.53], [10.13, 2.01, 0.61]]}}, "density": {"method": "The volume that VASP's r²SCAN+rVV10 gave after the learned potential's quench.", "known_error": "It was 4% from the measured density (root mean square) in 45 oxide glasses and dense films.", "g_per_cm3": 7.87}, "thermal_conductivity": {"method": "Calculated by the harmonic theory of Allen and Feldman, in r²SCAN+rVV10 without spin, by our plane-wave PAW DFT code. That relaxed the cell's atoms again at its volume, to 0.003 eV/Å, and found its force constants by perturbation theory, at 500 eV and Γ. They were interpolated to 4×4×4 wavevectors, with the long-ranged forces of the Born charges. A mode's diffusivity sums its couplings to the others by the heat flux, and we gave that sum's delta function a Gaussian's standard deviation of 1.2 meV, which is four spacings of the lower half of the modes. The modes have Bose–Einstein statistics, and the structure is frozen at every temperature. Anharmonicity, the long free paths of sound waves, any electrons' heat and a film's interfaces are left out.", "known_error": "It usually reads low, and it failed its check on films. For about 55 bulk oxide glasses at room temperature, it gave a median 0.8 of the measured value, and 0.65 to 1.1 for eight in ten. About a quarter of those were measured as diffusivities, which we multiplied by our own heat capacities. For 19 oxide and nitride films the median was 0.8 too, but that range was 0.5 to 1.6, and it predicted the changes between one laboratory's films no better than assuming none. In–Zn and In–Ga–Zn oxides read 0.45 to 0.75, and no oxide of Hf or Zr could be checked. Other temperatures are nearly unchecked, and the cold values can be much lower still, as Si₃N₄'s was at 100 K.", "cautions": ["Some of these results are doubtful; see the notes after them."], "at_300_k_w_per_m_k": 0.882, "along_x_y_and_z_at_300_k_w_per_m_k": [0.889, 0.822, 0.936], "by_temperature_w_per_m_k": {"100 K": 0.415, "150 K": 0.584, "200 K": 0.715, "250 K": 0.812, "300 K": 0.882, "400 K": 0.972, "500 K": 1.02, "600 K": 1.05}, "notes_on_the_results": {"cautions": ["In this cell, some interpolated modes away from Γ are imaginary, and are left out."]}}, "dielectric_response": {"method": "Perturbation theory in r²SCAN+rVV10 by our DFT code, on a shifted 2×2×2 mesh, with the ions' part from the harmonic modes at Γ. One soft mode can dominate that part in a cell.", "known_error": "These weren't themselves checked against measurements. In 356 oxide cells both constants were a median 2% above those of a method in VASP, whose static constant erred by about 25% against measured oxides. That one was 1.6 to 1.8 times too high for five of nine films with much La or Zr, and only 0.4 to 0.6 of the four highest measured constants, those of Nb₂O₅, SrTa₂O₆, LaLuO₃ and a bismuth borate.", "electronic_dielectric_constant": 4.76, "static_dielectric_constant": 22.7, "mean_born_charges_e": {"Hf": 5.2, "O": -2.51, "Ta": 5.25, "Ti": 4.85}}, "run_times": ["r²SCAN+rVV10 relaxation, perturbation theory with a field and Allen–Feldman sums in our DFT code (100 atoms): 1,404 s on 16 vCPUs (AMD EPYC)."]}